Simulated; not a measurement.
{"formula": "RbF", "space_group": "Fm-3m", "property": "Bader charges", "method": {"name": "r²SCAN, with Bader's analysis of the density", "program": "our DFT code", "known_error": "In our tests on over 100 crystals, our DFT code's and VASP's mean charges of an element differed by 0.01 e in the median, and by about 0.3 e at most, in perchlorates, where our DFT code's match a calculation with all the electrons."}, "notes": ["A Bader charge is not an oxidation state: in a salt it's usually smaller, and in an alloy it also counts how the atoms share the space.", "Our own script averages the atoms' charges, and gives any maximum of the density on a bond between two like atoms of a non-metal or metalloid to those atoms.", "The remaining notes are on the crystal's structure and ground state.", "The gap of a halide in r²SCAN is typically 25 to 35% too narrow, by our tests."], "values": {"mean_charges_e": {"Rb": 0.88, "F": -0.88}, "mean_basin_volumes_Å3": {"Rb": 26.4, "F": 18.3}}, "structure": {"cell": {"a": 5.635}, "sites": [["Rb", "4a", 0, 0, 0], ["F", "4b", 0.5, 0.5, 0.5]], "relaxed_in": "r²SCAN", "starting_structure": "a measured one from the Crystallography Open Database"}, "ground_state": {"method": "r²SCAN", "program": "our DFT code", "energy_above_hull_meV_per_atom": 0, "magnetic_order": "none"}, "run_times": {"this_property": ["Our DFT code, r²SCAN single point with Bader charges (2 atoms, 1,024 k-points): 1 s on 4 vCPUs (AMD EPYC)."]}}